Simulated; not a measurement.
{"formula": "Li2MgTeSe4", "space_group": "Imma", "property": "spin–orbit splittings at the band edges", "method": {"name": "r²SCAN with spin–orbit coupling", "program": "dft", "known_error": "In our tests on 11 semiconductors with no atom heavier than tellurium, r²SCAN's split-off energies were typically 5% under the measured ones (in Carrier and Wei, arXiv:cond-mat/0403409), while its gaps are usually too narrow, and its spin splittings have had only one test against measurement (Sakano et al., arXiv:1205.3005)."}, "notes": ["The bands, and so the gap, were made self-consistent with spin–orbit coupling, with no atom moved.", "The crystal has an inversion, which with time reversal keeps every level twofold, so no band's spins are split.", "Coordinates of k are in the reciprocal axes of the conventional cell."], "caution": "The crystal's structure or ground state is in some doubt; see the notes after the results.", "values": {"r²SCAN_gap_without_the_coupling_eV": 0.52, "r²SCAN_gap_with_the_coupling_eV": 0.46, "valence_top_at": "near k = (0.06, 0, 1)", "conduction_bottom_at": "zone-boundary point k = (0.5, 0, 0.5)", "valence_spin_splitting_meV": 0, "valence_spin_splitting_coefficient_α_eV_Å": 0, "conduction_spin_splitting_meV": 0, "conduction_spin_splitting_coefficient_α_eV_Å": 0}, "structure": {"cell": {"a": 7.87, "b": 7.89, "c": 11.129}, "sites": [["Li", "4a", 0, 0, 0], ["Li", "4c", 0.25, 0.25, 0.25], ["Mg", "4d", 0.25, 0.25, 0.75], ["Te", "4b", 0, 0, 0.5], ["Se", "8h", 0, 0.0074, 0.7499], ["Se", "8i", 0.2472, 0.25, -0.0008]], "relaxed_in": "r²SCAN", "starting_structure": "a calculated one from the Alexandria database"}, "ground_state": {"method": "r²SCAN", "program": "dft", "energy_above_hull_meV_per_atom": 40, "magnetic_order": "none"}, "notes_on_the_results": {"notes": ["Without the coupling, neither edge is a threefold level that lies clear of the other bands, so no split-off energy is given.", "The remaining notes are on the crystal's structure and ground state.", "Without spin–orbit coupling, a narrow gap in r²SCAN of a compound of Sb, Te, Hg or Tl can be too wide as well as too narrow."]}, "run_times": {"this_property": ["r²SCAN+SOC single point with band energies (16 atoms, 48 k-points, with a search for the band edges over many further k-points): 47 s on 16 vCPUs (Intel Xeon)."]}}